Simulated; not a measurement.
{"formula": "Sc3Mn3Al7Si5", "space_group": "P6_3/mmc", "property": "magnetic ordering temperature, exchange couplings and magnons", "method": {"name": "r²SCAN linear response, with a classical Monte Carlo", "program": "The DFT code and UppASD 6.0.2"}, "notes": ["The spins are turned slightly, with all the electrons free to relax, and the energy is mapped on E = −Σ J e·e over pairs of unit vectors, so a positive J favours parallel spins.", "The model leaves out anisotropy, which can hold a collinear order against a small gain.", "The Curie–Weiss temperature is much rougher than an ordering temperature, and can have the wrong sign where couplings compete.", "A coupling's neighbours are the number of such pairs that an atom of its first site has, on average."], "caution": "Some of these results are doubtful; see the notes after them.", "values": {"neel_temperature_K": null, "mean_field_temperature_K": null, "curie_weiss_temperature_K": -82, "model_keeps_the_order": false, "magnon_bandwidth_meV": null, "mean_spins_by_hirshfeld_partitioning_μB": {"Mn": 0.6}, "chief_couplings": [{"pair": "Mn–Mn", "distance_Å": 4.14, "neighbours": 4, "spins": "parallel", "J_meV": -2.2}, {"pair": "Mn–Mn", "distance_Å": 4.45, "neighbours": 2, "spins": "opposed", "J_meV": -0.54}, {"pair": "Mn–Mn", "distance_Å": 6.08, "neighbours": 4, "spins": "opposed", "J_meV": -2.85}, {"pair": "Mn–Mn", "distance_Å": 6.08, "neighbours": 4, "spins": "opposed", "J_meV": -1.45}, {"pair": "Mn–Mn", "distance_Å": 7.17, "neighbours": 4, "spins": "parallel", "J_meV": 0.27}, {"pair": "Mn–Mn", "distance_Å": 8.28, "neighbours": 2, "spins": "parallel", "J_meV": 2.39}, {"pair": "Mn–Mn", "distance_Å": 8.28, "neighbours": 4, "spins": "parallel", "J_meV": -0.1}, {"pair": "Mn–Mn", "distance_Å": 8.44, "neighbours": 8, "spins": "opposed", "J_meV": 0.18}, {"pair": "Mn–Mn", "distance_Å": 10.95, "neighbours": 8, "spins": "parallel", "J_meV": 0.24}]}, "structure": {"cell": {"a": 8.278, "c": 8.902}, "sites": [["Sc", "6h", 0.2005, 0.401, 0.25], ["Mn", "6g", 0.5, 0, 0], ["Al", "2b", 0, 0, 0.25], ["Al", "12k", 0.1643, 0.3286, 0.58], ["Si", "4f", "1/3", "2/3", 0.0374], ["Si", "6h", 0.5598, 0.1196, 0.25]], "relaxed_in": "r²SCAN", "starting_structure": "a measured one from the Crystallography Open Database"}, "ground_state": {"method": "r²SCAN", "program": "dft", "energy_above_hull_meV_per_atom": 9, "magnetic_order": "antiferromagnetic", "kind_of_order_is_decided_in_this_method": null}, "notes_on_the_results": {"notes": ["The state that began with all its spins parallel has moments of quite other sizes, and lies 6.0 meV per spin above this order in r²SCAN, which is far less than in the model. So its spins don't follow the model, and none of these values can be relied on.", "In this calculation it is a metal. The spins of Mn are given the atoms' own moments, by Hirshfeld's partitioning, since the DFT code's figure for the moment that turns with each is much smaller, or of the other sign. The magnons depend on that choice, and are rough.", "All of one atom's couplings add up to: Mn +13.9 meV. In such a sum each counts as positive where it favours this order. The model fades them out between 12 and 24 Å, and each sum is of the faded ones, though the chief couplings are given whole. In the model, parallel spins lie 18 meV per spin above this order, with the structure held.", "Cooled in UppASD, the model ends in a spiral or canted state, 0.75 meV per spin below this order. That gain is 9.8% of the cooled state's energy. In that state the Mn–Mn pairs at 4.14 Å that are parallel in this order have a mean cosine of −0.50, and the Mn–Mn pairs at 6.08 Å that are opposed in this order have a mean cosine of −0.50.", "In a classical Monte Carlo (UppASD) the cooled state orders at 39 K, against 59 K in mean field. Since that state isn't the collinear order that was calculated, neither of its temperatures is given as a value. Couplings from small turns may not hold so far from the calculated order, so they suggest only that turning some spins would lower it. Moments this small change their size as they turn, which the model leaves out, so the temperatures may be wrong by a factor of two or more.", "The response is on a k-mesh of 216 points, with a smearing of 0.1 eV.", "A metal's distant couplings converge slowly. In our test on 142 metals of up to 16 atoms, by the force theorem, a k-mesh 1.5 times as fine, with the couplings faded out by 36 Å, changed the mean-field temperature by a median 1%. It changed those stiffnesses and magnon speeds that we would give as values by a median 3%, and one in ten by over 14%, and it reversed the order's stability against small turns in 9 of the metals.", "The remaining notes are on the crystal's structure and ground state.", "Whether the kind of order is decided isn't given, since it didn't pass our checks.", "DFT often gives a metal weak moments that the real one lacks, so this one's may not be real."]}, "run_times": {"this_property": ["r²SCAN single point (36 atoms, 48 k-points, spin-polarised, light settings): 9 s on 16 vCPUs (AMD EPYC).", "r²SCAN single point with exchange couplings (36 atoms, 6×6×6 k-mesh, spin-polarised): 22 min on 16 vCPUs (Intel Xeon).", "UppASD, classical Heisenberg Monte Carlo temperature scan with the model's ground state (6 spins and 2,028 couplings per cell, supercells of some thousands of spins): 5.1 min on 2 vCPUs (AMD EPYC).", "Together these used 6.2 vCPU-hours."]}}